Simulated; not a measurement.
{"formula": "Ba5Ta4O15", "space_group": "P-3m1", "property": "Seebeck coefficient against doping and temperature", "of": {"carriers": "electrons"}, "method": {"name": "Boltzmann equation at a constant relaxation time, on r²SCAN's bands with spin–orbit coupling", "program": "The DFT code and BoltzTraP2 26.3.1", "known_error": "In our only tests with gaps over 1 eV in r²SCAN, on three oxides and TiCoSb, whose gaps reach 2.2 eV, it fell short of all 14 measured coefficients, typically by a third. Our checks add no k-points between the lines that a note describes, so a value can occasionally be off by several times what they show, above all where many bands cross near an edge, as in a supercell."}, "notes": ["Each mass is that of one parabolic band with as many electrons and the same conductivity or Seebeck coefficient.", "While one sign of carrier conducts, the coefficient depends on how the relaxation time changes with energy, and not on its length. The second set of values has scattering in proportion to the density of states, which in doped crystals missed measurements by more, nearly always falling short, and sometimes had the wrong sign.", "Doping only moves the Fermi level in the static crystal's bands, which is crude at 10²¹ per cm³. Phonon drag and polarons are left out, and whether the crystal can be so doped or so heated isn't calculated.", "The remaining notes are on the crystal's structure and ground state.", "In a wide-gap oxide of Ti, V, Nb, Ta, Mo or W, the gap in r²SCAN is typically 0 to 15% below the measured edge of absorption, by our tests.", "With spin–orbit coupling a gap in r²SCAN is usually too narrow, so it needn't be nearer the real one than the gap without."], "caution": "Some of these results are doubtful; see the notes after them.", "structure": {"cell": {"a": 5.8, "c": 11.85}, "sites": [["Ba", "1a", 0, 0, 0], ["Ba", "2d", "1/3", "2/3", 0.2114], ["Ba", "2d", "1/3", "2/3", 0.5681], ["Ta", "2c", 0, 0, 0.3137], ["Ta", "2d", "1/3", "2/3", 0.8962], ["O", "3e", 0.5, 0, 0], ["O", "6i", 0.1633, 0.8367, 0.3859], ["O", "6i", 0.1689, 0.8311, 0.8093]], "relaxed_in": "r²SCAN", "starting_structure": "a measured one from the Crystallography Open Database"}, "values": {"net_doping_per_cm3": [1e+18, 1e+19, 1e+20, 1e+21], "seebeck_coefficient_microvolt_per_K": {"300 K": [-536, -338, -153, -62], "600 K": [-642, -444, -255, -114], "900 K": [-712, -514, -320, -152]}, "seebeck_coefficient_with_scattering_by_density_of_states_microvolt_per_K": {"300 K": [-502, -304, -115, -22], "600 K": [-580, -382, -189, -56], "900 K": [-641, -443, -249, -101]}, "seebeck_coefficient_by_axis_microvolt_per_K": {"a": {"300 K": [-536, -339, -153, -62], "600 K": [-642, -444, -255, -114], "900 K": [-712, -514, -320, -153]}, "c": {"300 K": [-452, -255, -79, -18], "600 K": [-573, -377, -197, -47], "900 K": [-637, -440, -248, -67]}}, "conductivity_over_relaxation_time_1e18_per_ohm_m_s": {"300 K": [0.02, 0.2, 1.8, 14], "600 K": [0.016, 0.16, 1.6, 13], "900 K": [0.014, 0.14, 1.4, 13]}, "conductivity_over_relaxation_time_by_axis_1e18_per_ohm_m_s": {"a": {"300 K": [0.03, 0.3, 2.7, 20], "600 K": [0.025, 0.24, 2.3, 20], "900 K": [0.022, 0.22, 2.1, 19]}, "c": {"300 K": [0.00025, 0.0024, 0.013, 0.066], "600 K": [0.00011, 0.0011, 0.009, 0.05], "900 K": [7.1e-05, 0.0007, 0.0064, 0.038]}}, "fermi_level_above_the_conduction_band_bottom_eV": {"300 K": [-0.1, -0.04, 0.03, 0.19], "600 K": [-0.26, -0.14, -0.02, 0.17], "900 K": [-0.45, -0.27, -0.09, 0.15]}, "conductivity_mass_in_electron_masses": {"300 K": [1.4, 1.4, 1.5, 2.1], "600 K": [1.7, 1.7, 1.8, 2.1], "900 K": [2.0, 2.0, 2.0, 2.2]}, "seebeck_mass_in_electron_masses": {"300 K": [1.4, 1.4, 1.4, 2.1], "600 K": [1.6, 1.6, 1.6, 2.1], "900 K": [1.8, 1.8, 1.8, 2.1]}, "highest_power_factor_over_relaxation_time_1e10_W_per_m_K2_s": {"300 K": 5.3, "600 K": 17, "900 K": 29}, "doping_at_that_power_factor_per_cm3": {"300 K": 1e+21, "600 K": 1e+21, "900 K": 1e+21}, "seebeck_coefficient_at_that_power_factor_microvolt_per_K": {"300 K": -62, "600 K": -114, "900 K": -152}, "with_a_coefficient_of_at_least_100_microvolt_per_K": {"highest_power_factor_over_relaxation_time_1e10_W_per_m_K2_s": {"300 K": 4.3}, "doping_at_that_power_factor_per_cm3": {"300 K": 9e+19}, "seebeck_coefficient_at_that_power_factor_microvolt_per_K": {"300 K": -158}}, "gap_of_these_bands_eV": 3.51}, "ground_state": {"method": "r²SCAN", "program": "dft", "energy_above_hull_meV_per_atom": 0, "magnetic_order": "none"}, "notes_on_the_results": {"notes": ["The bands have a gap of 3.51 eV, against a gap of 3.62 eV without spin–orbit coupling.", "Within 0.3 eV of their bottom, the conduction bands have minima at Γ (one valley) and at A (one valley, 0.12 eV higher). Valleys with a barrier of under 15 meV between them count as one. Where two bands cross, the interpolation can make the crossing look like a valley.", "The sums count the calculated bands' states within 1.2 eV of the band edges, with BoltzTraP2's limit on the Fermi function's argument (fd._FD_XMAX) set to 60. For the second set, our script finds the mean squared velocity at each energy in bins of 0.005 meV, on up to eight randomly shifted k-meshes.", "BoltzTraP2 interpolated the bands from 116 k-points that symmetry leaves distinct, and misses further points near the edges by about 2 meV. The crystal's lattice planes lie up to 11.9 Å apart, so each k-point near a band edge was put on a line of 16 across the zone, at right angles to those planes. As a check, the sums were repeated with lines of half as many, and with a Fourier series that is smoother from one line to the next, each time with other random shifts. That changes the given tables of Seebeck coefficients and conductivities by 2% or less, with a coefficient's size taken as at least 86 μV/K and at most 500.", "The values without an axis are for grains of all orientations side by side. It can conduct under 5% as well along c as it does at best, so the coefficient there is of little use.", "The highest power factor is sought among the dopings of 10¹⁷ to 10²¹ per cm³ that give the coefficient the carriers' own sign, and leave the Fermi level within 0.5 eV of the gap. At 300, 600 and 900 K it is still rising at one of those limits. At 300 K its coefficient is under 100 μV/K in size, so the carriers' own conduction of heat would leave a poor thermoelectric."]}, "run_times": {"this_property": ["r²SCAN+SOC single point with band energies, 3 runs (24 atoms, 36 k-points): from 27 s (bands at 30 k-points) to 43 s (bands at 84 k-points) on 16 vCPUs, summing to 1.7 min.", "BoltzTraP2, band interpolation and Boltzmann transport, 3 runs (24 atoms, 20 bands): from 16 s to 20 s (both of those: 116 irreducible k-points) on 4 vCPUs (AMD EPYC), summing to 53 s.", "BoltzTraP2, band interpolation and search for valleys (24 atoms, 20 bands, 38 irreducible k-points): 3 s on 4 vCPUs (AMD EPYC).", "Together these used 30 vCPU-minutes."]}}